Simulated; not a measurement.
{"formula": "SrRuZnGa2", "space_group": "P4/mmm", "property": "plasma frequency and Fermi velocity", "method": {"name": "r²SCAN", "program": "The DFT code and BoltzTraP2 26.3.1", "known_error": "In our tests on 28 metals, its plasma frequencies missed the measured ones by 13% in the median and were mostly too high, most of all in the magnets Fe and FeSn, at 1.7 and 2.6 times the measured."}, "notes": ["BoltzTraP2 interpolated the bands from 1144 irreducible k-points. The sums over the Fermi surface are at 300 K, without spin–orbit coupling. The plasma frequency is Drude's, unscreened. All electrons are taken to have one mean free path λ, which isn't calculated. Correlations that make electrons heavier are left out."], "structure": {"cell": {"a": 4.748, "c": 4.871}, "sites": [["Sr", "1a", 0, 0, 0], ["Ru", "1d", 0.5, 0.5, 0.5], ["Zn", "1c", 0.5, 0.5, 0], ["Ga", "2e", 0, 0.5, 0.5]], "relaxed_in": "r²SCAN", "starting_structure": "a calculated one from the Alexandria database"}, "values": {"plasma_frequency_eV": 3.06, "rms_fermi_velocity_1e5_m_per_s": 5.34, "resistivity_times_mean_free_path_1e-16_ohm_m2": 32.3, "lowest_plasma_frequency_eV": 2.9, "highest_plasma_frequency_eV": 3.14, "resistivity_times_mean_free_path_along_best_axis_1e-16_ohm_m2": 31.2, "resistivity_times_mean_free_path_along_worst_axis_1e-16_ohm_m2": 34.7}, "ground_state": {"method": "r²SCAN", "program": "dft", "energy_above_hull_meV_per_atom": 0, "magnetic_order": "none"}, "notes_on_the_results": {"notes": ["The plasma frequency is 3.14 eV in the ab plane and 2.90 along c, with a root mean square of 3.06. On their own k-mesh, these sums have 0.28 states per eV and atom at the Fermi level.", "The resistivity times λ is 31.2 × 10⁻¹⁶ Ω m² in the ab plane and 34.7 along c, with a harmonic mean of 32.3."]}, "run_times": {"this_property": ["r²SCAN single point with band energies, 5 runs (5 atoms, 392 k-points): from 7 s (bands at 75 k-points) to 17 s (bands at 320 k-points) on 4 vCPUs (AMD EPYC), summing to 66 s.", "r²SCAN single point with band energies, 2 runs (5 atoms, 392 k-points): 6 s (bands at 1,144 k-points) and 7 s (bands at 448 k-points) on 16 vCPUs (AMD EPYC).", "BoltzTraP2, band interpolation and Boltzmann transport, 4 runs (5 atoms, 2 bands): from 5 s (75 irreducible k-points) to 16 s (1,144 irreducible k-points) on 4 vCPUs (AMD EPYC), summing to 33 s.", "Together these used 10 vCPU-minutes."]}}